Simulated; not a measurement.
{"formula": "Zr2Ni", "space_group": "I4/mcm", "property": "sound speeds, the Debye temperature, and rough estimates of the thermal conductivity", "method": {"name": "Christoffel's equation for sound, starting from the crystal as relaxed in r²SCAN", "program": "dft", "run_in": "r²SCAN", "by_quantity": ["Debye temperature, longitudinal speed of sound, transverse speed of sound: r²SCAN, from the elastic constants"], "in_general": "The elastic constants, from strained cells in the ground state's own method, give the speeds and the Debye temperature. Cahill's model gives the conductivity of a glass, and Slack's formula a rough one for the crystal, with no scattering calculated and the anharmonicity guessed from Poisson's ratio. In our test on 51 measured crystals, with r²SCAN's elastic constants, Slack's was typically off by a factor of 2.6, either way. The ground state's own program gives the stresses. Our own scripts fit the elastic constants to them, and apply the published formulas."}, "values": {"longitudinal_sound_speed_of_a_polycrystal_in_km/s": 4.49, "shear_sound_speed_of_a_polycrystal_in_km/s": 1.56, "Debye_mean_of_the_sound_speeds_in_km/s": 1.7, "highest_sound_speed_in_any_direction_in_km/s": 4.76, "lowest_sound_speed_in_any_direction_in_km/s": 0.82, "acoustic_impedance_of_a_polycrystal_in_MRayl": 32.7, "Debye_temperature_from_the_elastic_constants_in_K": 192, "least_lattice_thermal_conductivity_at_300_K_by_Cahill's_model_in_W/(m_K)": 0.57, "lattice_thermal_conductivity_at_300_K_by_Slack's_formula_in_W/(m_K)": null}, "structure": {"cell": {"a": 6.472, "c": 5.245}, "sites": [["Zr", "8h", 0.1644, 0.6644, 0], ["Ni", "4a", 0, 0, 0.25]], "relaxed_in": "r²SCAN", "starting_structure": "a measured one from the Crystallography Open Database"}, "notes_on_the_results": {"notes": ["Sound, from the elastic constants by the DFT code's r²SCAN: in a polycrystal 4.49 km/s lengthwise and 1.56 in shear, from a bulk modulus of 123 GPa, a shear modulus of 17.8 GPa and a density of 7.29 g/cm³. Its acoustic impedance is 32.7 MRayl.", "The three waves' speeds in km/s are 4.76, 1.82 and 0.82 along a; 4.69, 1.82 and 1.82 along c. Over all directions they range from 0.82 to 4.76.", "Debye temperature: 192 K, from a mean speed of 1.70 km/s, which is over the single crystal's directions and weights the slowest waves most.", "Cahill's model gives 0.57 W/(m K) at 300 K for the conductivity that its lattice would have as a glass, which is roughly the least that it could have.", "In r²SCAN it is a metal, whose electrons carry and scatter heat, so Slack's estimate is left out."]}, "run_times": {"this_calculation": ["r²SCAN relaxation in a fixed cell for the elastic constants, 4 runs (6 atoms, 13×13×13 k-mesh): from 30 s to 2.1 min (both of those: 4 steps) on 16 vCPUs (AMD EPYC), summing to 5.0 min."]}}